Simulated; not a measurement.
{"formula": "Li2CrO4", "space_group": "R-3", "property": "Seebeck coefficient against doping and temperature", "of": {"carriers": "holes"}, "method": {"name": "Boltzmann equation at a constant relaxation time, on r²SCAN's bands with spin–orbit coupling", "program": "The DFT code and BoltzTraP2 26.3.1", "known_error": "In our only tests with gaps over 1 eV in r²SCAN, on three oxides and TiCoSb, whose gaps reach 2.2 eV, it fell short of all 14 measured coefficients, typically by a third."}, "notes": ["BoltzTraP2 interpolated the bands from 19 k-points that symmetry leaves distinct, and misses further points near the edges by about 3 meV.", "Each mass is that of one parabolic band with as many holes and the same conductivity or Seebeck coefficient.", "The values without an axis are for grains of all orientations side by side.", "While one sign of carrier conducts, the coefficient depends on how the relaxation time changes with energy, and not on its length. The second set of values has scattering in proportion to the density of states, which in doped crystals missed measurements by more, nearly always falling short, and sometimes had the wrong sign.", "Doping only moves the Fermi level in the static crystal's bands, which is crude at 10²¹ per cm³. Phonon drag and polarons are left out, and whether the crystal can be so doped or so heated isn't calculated.", "The remaining notes are on the crystal's structure and ground state.", "In a chromate or an alkali metal's vanadate, the gap in r²SCAN can be too wide, as four were by 15 to 23% in our tests."], "caution": "Some of these results are doubtful; see the notes after them.", "structure": {"cell": {"a": 13.947, "c": 9.311}, "sites": [["Li", "18f", 0.0164, 0.2086, 0.0853], ["Li", "18f", 0.0183, 0.2127, 0.4173], ["Cr", "18f", 0.0135, 0.2104, 0.7503], ["O", "18f", 0.0044, 0.3231, 0.751], ["O", "18f", 0.0767, 0.2056, 0.8963], ["O", "18f", 0.0806, 0.2088, 0.6062], ["O", "18f", 0.1035, 0.216, 0.2516]], "relaxed_in": "r²SCAN", "starting_structure": "a measured one from the Crystallography Open Database"}, "values": {"net_doping_per_cm3": [1e+18, 1e+19, 1e+20, 1e+21], "seebeck_coefficient_microvolt_per_K": {"300 K": [768, 570, 372, 181], "600 K": [828, 629, 431, 232], "900 K": [858, 660, 461, 262]}, "seebeck_coefficient_with_scattering_by_density_of_states_microvolt_per_K": {"300 K": [713, 515, 318, 133], "600 K": [798, 599, 401, 205], "900 K": [836, 638, 440, 241]}, "seebeck_coefficient_by_axis_microvolt_per_K": {"a": {"300 K": [743, 545, 347, 153], "600 K": [812, 614, 416, 218], "900 K": [853, 654, 456, 258]}, "c": {"300 K": [816, 617, 420, 223], "600 K": [847, 648, 450, 248], "900 K": [864, 665, 467, 266]}}, "conductivity_over_relaxation_time_1e18_per_ohm_m_s": {"300 K": [0.0018, 0.018, 0.17, 1.5], "600 K": [0.00094, 0.0094, 0.093, 0.86], "900 K": [0.0006, 0.006, 0.06, 0.57]}, "conductivity_over_relaxation_time_by_axis_1e18_per_ohm_m_s": {"a": {"300 K": [0.0017, 0.017, 0.17, 1.4], "600 K": [0.00078, 0.0078, 0.077, 0.69], "900 K": [0.00048, 0.0048, 0.047, 0.44]}, "c": {"300 K": [0.0018, 0.018, 0.18, 1.8], "600 K": [0.0013, 0.013, 0.13, 1.2], "900 K": [0.00086, 0.0086, 0.085, 0.82]}}, "fermi_level_below_the_valence_band_top_eV": {"300 K": [-0.18, -0.12, -0.06, 0.0], "600 K": [-0.42, -0.3, -0.18, -0.06], "900 K": [-0.68, -0.5, -0.32, -0.13]}, "conductivity_mass_in_electron_masses": {"300 K": [16, 16, 16, 19], "600 K": [30, 30, 30, 33], "900 K": [47, 47, 47, 50]}, "seebeck_mass_in_electron_masses": {"300 K": [8.4, 8.4, 8.4, 8.1], "600 K": [6.7, 6.7, 6.6, 6.3], "900 K": [5.6, 5.6, 5.6, 5.4]}, "highest_power_factor_over_relaxation_time_1e10_W_per_m_K2_s": {"300 K": 4.9, "600 K": 4.7, "900 K": 3.9}, "doping_at_that_power_factor_per_cm3": {"300 K": 9e+20, "600 K": 1e+21, "900 K": 1e+21}, "seebeck_coefficient_at_that_power_factor_microvolt_per_K": {"300 K": 187, "600 K": 232, "900 K": 262}, "gap_of_these_bands_eV": 3.21}, "ground_state": {"method": "r²SCAN", "program": "dft", "energy_above_hull_meV_per_atom": 0, "magnetic_order": "none"}, "notes_on_the_results": {"notes": ["The holes are so heavy that they may hop rather than move in bands, which the calculation assumes.", "The bands have a gap of 3.21 eV, against a gap of 3.22 eV without spin–orbit coupling.", "Within 0.3 eV of their top, the valence bands have maxima at Γ (one valley), at Γ (one valley, 0.05 eV lower), at a point near k = (0.79, −0.21, 0.19) (2 valleys, 0.08 eV lower), at the zone-boundary point k = (0, 1, 0.5) (one valley, shared by 2 bands, 0.14 eV lower) and further off at other points. Here k is in the reciprocal axes of the conventional cell. Valleys with a barrier of under 15 meV between them count as one.", "The highest power factor is sought among the dopings of 10¹⁷ to 10²¹ per cm³ that give the coefficient the carriers' own sign, and leave the Fermi level within 0.5 eV of the gap. At 600 and 900 K it is still rising at one of those limits."]}, "run_times": {"this_property": ["r²SCAN+SOC single point with band energies, 2 runs (42 atoms, 3×3×3 k-mesh): 21 s (bands at 19 k-points) and 21 s (bands at 32 k-points) on 16 vCPUs.", "BoltzTraP2, band interpolation and Boltzmann transport (42 atoms, 33 bands, 19 irreducible k-points): 8 s on 4 vCPUs (AMD EPYC).", "BoltzTraP2, band interpolation and search for valleys (42 atoms, 33 bands, 19 irreducible k-points): 3 s on 4 vCPUs (AMD EPYC).", "Together these used 12 vCPU-minutes."]}}